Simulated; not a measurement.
{"formula": "SrCd2Br6·8H2O", "space_group": "P2_12_12", "property": "Bader charges", "method": {"name": "r²SCAN+rVV10, with Bader's analysis of the density", "program": "our DFT code", "known_error": "In our tests on over 100 crystals, our DFT code's and VASP's mean charges of an element differed by 0.01 e in the median, and by about 0.3 e at most, in perchlorates, where our DFT code's match a calculation with all the electrons."}, "notes": ["Sites are numbered by element in the order of the structure's list, and are given only where an element's atoms differ by 0.05 e or more.", "A Bader charge is not an oxidation state: in a salt it's usually smaller, and in an alloy it also counts how the atoms share the space.", "Our own script averages the atoms' charges, and gives any maximum of the density on a bond between two like atoms of a non-metal or metalloid to those atoms.", "The remaining notes are on the crystal's structure and ground state.", "The gap in r²SCAN+rVV10 is typically 20 to 30% too narrow, by our tests."], "structure": {"cell": {"a": 4.09, "b": 24.381, "c": 8.686}, "sites": [["Sr", "2a", 0, 0, 0.1904], ["Cd", "4c", -0.0164, 0.3033, 0.3563], ["O", "2a", 0, 0, 0.4841], ["O", "2b", 0, 0.5, 0.01], ["O", "4c", 0.0128, 0.9113, 1.0159], ["O", "4c", 0.0017, 0.351, 0.8824], ["O", "4c", -0.0038, 0.5613, 0.7048], ["H", "4c", -0.0982, 0.973, 0.5525], ["H", "4c", -0.001, 0.5993, 0.7445], ["H", "4c", -0.0328, 0.5643, 0.5939], ["H", "4c", -0.0194, 0.5311, 0.08], ["H", "4c", 0.0213, 0.0898, 0.9052], ["H", "4c", 0.2036, 0.6391, 0.933], ["H", "4c", 0.0053, 0.3113, 0.8699], ["H", "4c", 0.1932, 0.8851, 1.0371], ["Br", "4c", 0.0319, 0.5854, 0.3089], ["Br", "4c", -0.0144, 0.2152, 0.847], ["Br", "4c", -0.0193, 0.1876, 0.4215]], "relaxed_in": "r²SCAN+rVV10", "starting_structure": "a calculated one from the Materials Project"}, "values": {"mean_charges_e": {"Sr": 1.72, "Cd": 1.09, "O": -1.26, "H": 0.62, "Br": -0.62}, "charges_of_unlike_sites_e": {"Br1": -0.67, "Br2": -0.59, "Br3": -0.58}, "mean_basin_volumes_Å3": {"Sr": 16.8, "Cd": 17.1, "O": 17.1, "H": 2.0, "Br": 35.2}}, "ground_state": {"method": "r²SCAN+rVV10", "program": "our DFT code", "energy_above_hull_meV_per_atom": 0, "magnetic_order": "none"}, "run_times": {"this_property": ["Our DFT code, r²SCAN+rVV10 single point with Bader charges (66 atoms, 56 k-points): 63 s on 16 vCPUs (Intel Xeon)."]}}